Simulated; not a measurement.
{"formula": "Ti4Nb2Mo", "space_group": "P-1", "property": "orbital make-up of the electronic states", "method": {"name": "r²SCAN, with Löwdin's projections of the states", "program": "our DFT code", "known_error": "In our tests on 61 crystals, our DFT code and VASP agreed within 0.05 eV on a centre and 1 point on a share nine times in ten, but another choice of orbitals often changes a share by 10 to 60% of itself, and typically moves a centre by 0.1 eV, or by 0.3 for an early metal's d and 0.7 for a metal's p."}, "notes": ["Our DFT code projects the states on free atoms' orbitals, made orthogonal by Löwdin's method, and our own script averages over energy, so counts and shares are approximate.", "A shell's centre is the mean energy of the middle 80% of its filled states, over all its element's atoms, and its marks are the means around their 10% and 90% points. Its count includes its share of the bonds, so a formally empty shell has one too.", "Energies are from the Fermi level, and states are counted down to −17 eV. A shell may have gaps between its marks, so its centre is a mean and needn't be a level. Weight in a distant band can pull a mark far out, and the centre too.", "Densities of states are of both spins, and are converged to about 5%, except beside narrow peaks and in dips. Those at the Fermi level are averaged over about 0.1 eV, so beside a steep edge they take in its tail.", "The rest of the states lies in shells that aren't named, such as most elements' outer s, or in no orbital, as between the atoms. Most metals' empty p shells aren't projected on, so their neighbours' counts and shares take in part of that weight."], "values": {"filled_shells": {"Ti 3d": {"electrons_per_atom": 2.9, "centre_eV": -1.25, "lower_mark_eV": -2.9, "upper_mark_eV": -0.2}, "Nb 4d": {"electrons_per_atom": 4.4, "centre_eV": -1.72, "lower_mark_eV": -3.2, "upper_mark_eV": -0.4}, "Mo 4d": {"electrons_per_atom": 5.4, "centre_eV": -1.96, "lower_mark_eV": -3.3, "upper_mark_eV": -0.6}}, "states_at_the_fermi_level_per_eV_per_atom": 1.17, "mean_states_per_eV_per_atom_in_ranges_from_the_fermi_level": {"−1.5 to 0 eV": 1.44, "−0.3 to 0 eV": 1.32, "0 to 0.3 eV": 1.23, "0 to 1.5 eV": 0.95}, "shares_at_the_fermi_level_percent": {"Ti 3d": 58, "Nb 4d": 21, "Mo 4d": 7, "the rest": 15}, "states_at_the_fermi_level_per_eV_per_atom_of_its_element": {"Ti 3d": 1.18, "Nb 4d": 0.87, "Mo 4d": 0.55}}, "structure": {"cell": {"a": 2.859, "b": 6.949, "c": 6.999, "alpha": 116.02, "beta": 98.26, "gamma": 99.39}, "sites": [["Ti", "2i", 0.2108, 0.7243, 0.1397], ["Ti", "2i", 0.445, 0.5826, 0.7258], ["Nb", "2i", 0.0977, 0.8595, 0.5782], ["Mo", "1a", 0, 0, 0]], "relaxed_in": "r²SCAN", "starting_structure": "a calculated one from the Alexandria database"}, "ground_state": {"method": "r²SCAN", "program": "our DFT code", "energy_above_hull_meV_per_atom": 44, "magnetic_order": "none"}, "notes_on_the_results": {"notes": ["Within 1.5 eV of the Fermi level the density of states, per eV and atom and averaged over about 0.1 eV, is highest (1.61) at −0.65 eV. It stays above half of that from −1.88 to +0.93 eV, which reaches beyond those 1.5 eV. Within 1.5 eV of the Fermi level it is lowest (0.57) at +1.10 eV."]}, "run_times": {"this_property": ["Our DFT code, r²SCAN single point with density of states (7 atoms, 468 k-points, 2,904-point k-mesh for the density of states): 45 s on 16 vCPUs (AMD EPYC)."]}}